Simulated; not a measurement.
{"material": "amorphous SiO₂/largely crystalline HfO₂ with an oxide layer of 75% Al and 25% W", "family": "dipole layers between amorphous silica and largely crystalline hafnia", "design": {"dopant": "W", "codopant": "Al", "share": 75}, "added_cations_1e14_per_cm2": {"Al": 5.44, "W": 1.81}, "method": "Learned potentials made this structure. NEP89 quenched the two films, and PET-MAD relaxed them, and then, with every mass set to 25 u, melted the middle of the stack at 5000 K, held it at 3200 K for 4.5 ps, cooled it to 1400 K in 9 ps and then to 100 K, and relaxed it. r²SCAN at 500 eV (PAW, Γ point, dipole correction) then relaxed it for up to 12 steps, towards 0.12 eV/Å. Atoms tagged 0 stayed where the potentials put them, and those tagged 2 moved as one body. The undoped stacks' and crystalline oxides' values were calculated beforehand in the DFT code, with the same PAW files. A threshold shift is the vacuum step of a blank, which is the same stack with a layer of HfO₂, less this stack's.", "check_against_measurements": "This method missed its check: for six elements, differences between mean shifts were 0.32 V off, where 0.25 was allowed and predicting no change gives 0.44. That supports a large change's direction, and not its size. The other quantities are unchecked. Measured with Al alone, in other stacks: +40 mV for each 10¹⁴/cm² (Suarez-Segovia et al., IEEE Electron Device Letters), and +0.12 V for 0.56 nm of its oxide (Zheng et al., IEEE Transactions on Electron Devices, 2022). No measured shift was compared for W.", "limits": "There is no silicon channel, gate metal or fixed charge, and the layer was put at the interface by hand. The potentials have no explicit long-range electrostatics. PET-MAD's energies favour large dipoles more than r²SCAN's do, so it probably exaggerates differences between layers. The slab's free faces can set its gap. The melt's height is fixed by an assumed volume for each oxide, which the added thickness mostly repeats.", "note": "This is one small glass. Its step scatters from glass to glass by 0.6 to 1.2 V, depending on the layer, so only the mean of many is a prediction. A state's shares are as the DFT code divides it among the atoms, and another division would give other shares.", "zero_of_the_shifts": "The blank only adds HfO₂ to HfO₂, which should shift nothing, yet its vacuum step lies 0.26 ± 0.05 V from that of the stack with no layer, for an unknown cause. So the zero of these shifts is unsure by about that much, and those from the blank were mostly more negative than the measured ones.", "threshold_shift_of_all_cells_V": {"mean": 0.065, "standard_error": 0.077, "cells": 125, "mean_from_the_stack_with_no_layer": 0.329}, "r2SCAN": {"vacuum_step_hafnia_less_silica_eV": -1.207, "slab_gap_eV": 3.733, "highest_filled_state_shares": {"O": 0.96, "Si": 0.0, "Hf": 0.04, "Al": 0.0, "W": 0.0}, "lowest_empty_state_shares": {"O": 0.39, "Si": 0.01, "Hf": 0.03, "Al": 0.01, "W": 0.55}, "threshold_shift_V": -0.221, "largest_force_left_eV_per_angstrom": 0.108, "dopants": {"Al": {"effective_coordination_number": 4.05, "oxygen_bond_angstrom": 1.762, "share_of_its_oxygens_on_Si": 0.5, "share_of_its_oxygens_on_Hf": 0.4}, "W": {"effective_coordination_number": 4.72, "oxygen_bond_angstrom": 1.834, "share_of_its_oxygens_on_Si": 0.4, "share_of_its_oxygens_on_Hf": 0.4}}, "Si_O_Si_bridges": 40, "oxygens_on_one_Si": 16, "O_O_bonds": 0}, "structure_from_the_learned_potentials": {"cell_angstrom": [10.5, 10.5, 29.0], "elements": "O Si Si Si O O O Si O O O Si Si O Si O Si Si Si O Si O O Si O O O Si Si O O O O O Si O O Si O O Si O O O O Si O O Si O O O O Si O Si O O O Si Si O O Si O O O O O O O O O O O O O O O Hf O O O Hf O O O Hf O O Hf O Hf O O O O Hf O O O Hf O O Hf O O Hf Hf Hf O O O Hf O Hf O O O O O Hf Hf Hf Hf O O O Hf Hf O O Hf O O O Hf Hf Hf O Hf O O O Al O O O O O W O Al Al O O Al Al O O O O O Al O W O", "tags": "00111100000110111001000110100110001110100111110011010100111110001101111012212111111212121221211121122221122121122121221212122111122212221121222111111111111111111111111", "positions_angstrom": [[3.377, 3.662, 5.9], [4.443, 4.417, 6.883], [7.179, 6.585, 9.074], [8.55, 4.276, 17.535], [7.782, 7.196, 12.35], [0.907, 6.472, 12.383], [4.053, 10.207, 8.348], [3.452, 9.07, 7.345], [10.32, 10.194, 5.713], [0.429, 7.787, 6.996], [9.6, 4.135, 7.211], [3.613, 9.401, 12.454], [4.698, 0.297, 9.723], [0.727, 4.237, 5.256], [4.331, 5.797, 14.107], [4.412, 1.869, 9.802], [0.991, 7.791, 11.46], [1.226, 7.245, 8.345], [0.24, 4.218, 8.33], [6.753, 7.609, 14.895], [5.361, 7.169, 6.828], [0.87, 9.965, 8.168], [9.397, 2.346, 5.222], [8.53, 8.151, 11.308], [0.957, 1.249, 9.862], [4.699, 8.564, 6.441], [7.41, 1.609, 11.478], [9.644, 3.925, 5.624], [10.428, 0.563, 8.843], [2.415, 8.462, 11.856], [9.012, 0.293, 9.628], [4.219, 6.012, 6.761], [7.773, 5.666, 7.855], [6.551, 6.678, 5.836], [0.936, 2.698, 10.567], [4.647, 4.179, 11.046], [10.335, 3.636, 9.775], [0.819, 9.331, 6.668], [4.381, 6.925, 15.236], [2.749, 7.837, 8.183], [1.814, 3.294, 6.102], [8.303, 7.545, 9.776], [0.544, 2.454, 12.073], [2.851, 10.192, 13.672], [5.297, 6.183, 12.664], [2.619, 9.888, 15.283], [6.019, 4.172, 6.491], [0.948, 5.666, 8.441], [7.629, 0.319, 10.502], [6.317, 0.148, 9.573], [9.992, 1.498, 7.59], [10.052, 8.533, 11.725], [1.41, 1.772, 5.692], [3.875, 3.366, 9.875], [2.364, 9.515, 6.217], [7.235, 5.285, 6.346], [4.971, 8.743, 13.112], [2.355, 3.423, 10.389], [0.876, 7.67, 9.857], [7.16, 2.519, 12.793], [5.904, 5.017, 11.568], [4.112, 3.984, 8.408], [5.928, 7.349, 8.356], [10.37, 1.303, 6.008], [6.56, 5.706, 10.282], [8.516, 2.411, 13.724], [1.483, 3.366, 7.7], [7.69, 9.537, 11.473], [4.139, 10.206, 11.133], [6.972, 4.045, 12.29], [2.801, 5.538, 13.72], [8.346, 4.826, 5.229], [0.528, 1.847, 17.88], [3.374, 5.295, 21.96], [10.372, 0.044, 21.957], [8.684, 1.853, 20.075], [6.872, 7.823, 21.77], [4.994, 3.8, 19.593], [3.255, 9.293, 18.147], [3.376, 7.951, 19.629], [5.193, 6.539, 20.108], [1.575, 1.334, 20.1], [2.648, 3.79, 17.798], [10.373, 3.821, 23.346], [8.434, 9.099, 19.345], [8.622, 2.528, 23.717], [7.335, 4.2, 18.661], [1.623, 1.158, 22.24], [1.97, 0.611, 16.139], [5.122, 7.78, 23.725], [3.374, 3.82, 23.343], [1.515, 9.119, 19.876], [5.125, 1.157, 22.24], [8.418, 5.42, 16.437], [1.59, 6.618, 20.125], [8.648, 0.308, 15.743], [3.372, 2.569, 21.756], [8.219, 9.967, 17.409], [5.038, 1.332, 20.079], [1.627, 4.968, 23.777], [3.373, 0.042, 21.954], [8.623, 6.413, 22.257], [1.622, 2.527, 23.71], [3.357, 1.336, 18.152], [1.525, 5.386, 18.497], [8.623, 10.224, 23.774], [10.374, 5.297, 21.964], [6.914, 7.779, 19.669], [10.372, 9.077, 23.352], [1.648, 0.052, 18.376], [0.057, 6.959, 15.008], [5.123, 2.526, 23.712], [10.366, 2.573, 21.759], [5.21, 5.317, 18.319], [5.124, 4.967, 23.775], [10.275, 8.05, 19.576], [10.364, 7.824, 21.771], [8.62, 7.781, 23.732], [0.416, 7.004, 17.878], [6.872, 2.571, 21.757], [0.146, 2.333, 15.008], [8.622, 1.161, 22.242], [6.768, 2.423, 19.611], [5.125, 6.409, 22.253], [6.874, 3.82, 23.345], [6.315, 9.216, 16.966], [5.273, 9.046, 19.556], [6.005, 2.097, 13.854], [4.997, 0.007, 18.041], [3.373, 9.076, 23.349], [6.875, 5.296, 21.962], [1.624, 10.223, 23.771], [10.489, 2.704, 19.647], [5.122, 10.223, 23.772], [1.62, 7.781, 23.724], [8.625, 4.969, 23.778], [1.683, 2.638, 16.355], [3.291, 2.71, 19.612], [6.873, 9.075, 23.351], [1.581, 3.956, 20.006], [1.623, 6.41, 22.254], [6.874, 0.043, 21.957], [3.371, 7.821, 21.768], [8.671, 6.715, 20.139], [8.978, 1.925, 15.466], [4.15, 9.694, 15.823], [3.336, 2.648, 15.11], [1.294, 4.658, 15.668], [3.403, 6.339, 18.265], [5.29, 4.027, 16.758], [5.069, 2.826, 15.379], [10.124, 4.637, 13.571], [7.652, 6.951, 16.32], [0.151, 8.136, 16.478], [1.631, 8.69, 15.672], [10.007, 4.33, 18.387], [5.296, 8.412, 15.637], [10.201, 2.925, 13.428], [8.834, 8.174, 16.58], [5.43, 1.432, 16.408], [6.924, 0.827, 18.389], [5.167, 4.465, 14.346], [8.441, 2.869, 16.775], [6.34, 7.63, 13.166], [10.445, 9.549, 17.811], [0.932, 5.706, 14.159], [6.568, 6.775, 17.814]]}, "structure_after_r2SCAN": {"cell_angstrom": [10.5, 10.5, 29.0], "elements": "O Si Si Si O O O Si O O O Si Si O Si O Si Si Si O Si O O Si O O O Si Si O O O O O Si O O Si O O Si O O O O Si O O Si O O O O Si O Si O O O Si Si O O Si O O O O O O O O O O O O O O O Hf O O O Hf O O O Hf O O Hf O Hf O O O O Hf O O O Hf O O Hf O O Hf Hf Hf O O O Hf O Hf O O O O O Hf Hf Hf Hf O O O Hf Hf O O Hf O O O Hf Hf Hf O Hf O O O Al O O O O O W O Al Al O O Al Al O O O O O Al O W O", "tags": "00111100000110111001000110100110001110100111110011010100111110001101111012212111111212121221211121122221122121122121221212122111122212221121222111111111111111111111111", "positions_angstrom": [[3.377, 3.662, 5.9], [4.443, 4.417, 6.883], [7.184, 6.59, 9.063], [8.385, 4.093, 17.265], [7.758, 7.228, 12.281], [0.752, 6.53, 12.334], [4.053, 10.207, 8.348], [3.452, 9.07, 7.345], [10.32, 10.194, 5.713], [0.429, 7.787, 6.996], [9.6, 4.135, 7.211], [3.562, 9.337, 12.36], [4.704, 0.286, 9.7], [0.727, 4.237, 5.256], [4.214, 5.647, 13.936], [4.345, 1.833, 9.8], [0.91, 7.826, 11.408], [1.226, 7.245, 8.345], [0.24, 4.218, 8.33], [6.623, 7.5, 14.754], [5.361, 7.169, 6.828], [0.87, 9.965, 8.168], [9.397, 2.346, 5.222], [8.496, 8.21, 11.264], [0.984, 1.26, 9.818], [4.699, 8.564, 6.441], [7.448, 1.681, 11.293], [9.644, 3.925, 5.624], [10.428, 0.563, 8.843], [2.384, 8.414, 11.726], [9.02, 0.25, 9.593], [4.219, 6.012, 6.761], [7.773, 5.666, 7.855], [6.551, 6.678, 5.836], [0.983, 2.701, 10.531], [4.728, 4.085, 11.017], [10.343, 3.624, 9.776], [0.819, 9.331, 6.668], [4.333, 6.631, 15.193], [2.749, 7.837, 8.183], [1.814, 3.294, 6.102], [8.282, 7.593, 9.735], [0.691, 2.381, 12.041], [2.748, 10.136, 13.528], [5.273, 6.117, 12.581], [2.434, 9.711, 15.093], [6.019, 4.172, 6.491], [0.948, 5.666, 8.441], [7.621, 0.33, 10.414], [6.315, 0.172, 9.486], [9.992, 1.498, 7.59], [10.009, 8.642, 11.666], [1.41, 1.772, 5.692], [3.885, 3.35, 9.86], [2.364, 9.515, 6.217], [7.235, 5.285, 6.346], [4.861, 8.632, 13.081], [2.369, 3.484, 10.353], [0.786, 7.693, 9.814], [7.238, 2.492, 12.667], [5.95, 4.963, 11.532], [4.112, 3.984, 8.408], [5.928, 7.349, 8.356], [10.37, 1.303, 6.008], [6.594, 5.685, 10.261], [8.589, 2.278, 13.567], [1.483, 3.366, 7.7], [7.622, 9.578, 11.424], [4.191, 10.136, 11.092], [7.058, 4.051, 12.276], [2.668, 5.536, 13.553], [8.346, 4.826, 5.229], [0.403, 1.776, 17.629], [3.158, 5.096, 21.659], [10.156, -0.155, 21.656], [8.5, 1.673, 19.778], [6.656, 7.623, 21.469], [4.84, 3.654, 19.304], [3.034, 9.254, 17.973], [3.137, 7.827, 19.368], [4.961, 6.337, 19.799], [1.38, 1.19, 19.83], [2.749, 3.807, 17.561], [10.158, 3.622, 23.045], [8.203, 8.944, 19.105], [8.406, 2.328, 23.416], [7.221, 3.998, 18.419], [1.407, 0.958, 21.939], [1.757, 0.405, 15.946], [4.906, 7.58, 23.424], [3.158, 3.62, 23.042], [1.265, 8.96, 19.63], [4.909, 0.957, 21.939], [8.217, 5.211, 16.147], [1.367, 6.438, 19.824], [8.628, 0.113, 15.525], [3.156, 2.369, 21.456], [8.014, 9.84, 17.187], [4.794, 1.162, 19.744], [1.411, 4.768, 23.476], [3.157, -0.158, 21.653], [8.407, 6.214, 21.956], [1.406, 2.328, 23.41], [3.108, 1.311, 17.781], [1.336, 5.266, 18.142], [8.407, 10.025, 23.473], [10.158, 5.098, 21.663], [6.677, 7.583, 19.357], [10.156, 8.877, 23.052], [1.407, -0.077, 18.147], [-0.276, 6.83, 14.849], [4.907, 2.327, 23.411], [10.15, 2.373, 21.458], [4.85, 5.155, 17.982], [4.908, 4.767, 23.474], [10.039, 7.878, 19.305], [10.148, 7.624, 21.47], [8.404, 7.582, 23.431], [0.236, 6.904, 17.602], [6.656, 2.371, 21.456], [0.167, 2.253, 14.918], [8.406, 0.961, 21.942], [6.592, 2.288, 19.326], [4.909, 6.209, 21.952], [6.658, 3.62, 23.044], [6.118, 9.066, 16.798], [5.057, 8.866, 19.301], [6.064, 1.967, 13.653], [4.786, -0.118, 17.806], [3.157, 8.876, 23.048], [6.659, 5.096, 21.661], [1.408, 10.023, 23.47], [10.289, 2.594, 19.367], [4.906, 10.023, 23.471], [1.404, 7.581, 23.423], [8.409, 4.769, 23.477], [1.748, 2.471, 16.221], [3.124, 2.593, 19.342], [6.657, 8.875, 23.05], [1.407, 3.805, 19.65], [1.407, 6.21, 21.953], [6.658, -0.157, 21.656], [3.155, 7.621, 21.468], [8.451, 6.533, 19.835], [9.013, 1.729, 15.306], [3.929, 9.433, 15.677], [3.263, 2.444, 14.876], [1.216, 4.697, 15.634], [3.164, 6.329, 17.949], [5.316, 3.823, 16.451], [5.025, 2.631, 15.118], [10.136, 4.526, 13.417], [7.472, 6.744, 16.126], [-0.09, 8.039, 16.232], [1.414, 8.497, 15.356], [9.836, 4.216, 18.105], [5.134, 8.212, 15.489], [10.264, 2.819, 13.339], [8.601, 7.995, 16.471], [5.249, 1.183, 16.116], [6.717, 0.704, 18.114], [4.907, 4.223, 14.004], [8.323, 2.663, 16.539], [6.275, 7.58, 13.049], [10.232, 9.433, 17.555], [0.805, 5.685, 14.077], [6.311, 6.549, 17.53]]}, "run_times": ["melt and quench of 2 cells with the learned potential PET-MAD, 64 runs (167 atoms): 2,477 to 5,431 s each on 4 vCPUs (AMD EPYC, Intel Xeon).", "r²SCAN relaxation, 128 runs (167 atoms): 90 to 1,024 s each on 16 vCPUs (AMD EPYC, Intel Xeon).", "HSE06 single point, 4 runs (167 atoms): 403 to 511 s each on 16 vCPUs (AMD EPYC)."]}